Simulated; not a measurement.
{"formula": "La2Th2O7", "space_group": "P-4m2", "property": "spin–orbit splittings at the band edges", "method": {"name": "r²SCAN with spin–orbit coupling", "program": "dft", "known_error": "In our tests on 11 semiconductors with no atom heavier than tellurium, r²SCAN's split-off energies were typically 5% under the measured ones (in Carrier and Wei, arXiv:cond-mat/0403409), while its gaps are usually too narrow, and its spin splittings have had only one test against measurement (Sakano et al., arXiv:1205.3005)."}, "notes": ["The bands, and so the gap, were made self-consistent with spin–orbit coupling, with no atom moved.", "Coordinates of k are in the reciprocal axes of the conventional cell.", "The remaining notes are on the crystal's structure and ground state.", "The gap in r²SCAN is typically 20 to 30% too narrow, by our tests."], "caution": "The crystal's structure or ground state is in some doubt; see the notes after the results.", "values": {"r²SCAN_gap_without_the_coupling_eV": 3.22, "r²SCAN_gap_with_the_coupling_eV": 3.17, "valence_top_at": "near k = (0.5, 0.12, 0)", "conduction_bottom_at": "Γ", "valence_spin_splitting_meV": 30, "valence_spin_splitting_coefficient_α_eV_Å": 0.07, "conduction_spin_splitting_meV": 0, "conduction_spin_splitting_coefficient_α_eV_Å": "under 0.05"}, "structure": {"cell": {"a": 3.977, "c": 11.427}, "sites": [["La", "2g", 0, 0.5, 0.3579], ["Th", "2g", 0, 0.5, 0.8776], ["O", "1a", 0, 0, 0], ["O", "1b", 0.5, 0.5, 0], ["O", "1c", 0.5, 0.5, 0.5], ["O", "2e", 0, 0, 0.2529], ["O", "2f", 0.5, 0.5, 0.237]], "relaxed_in": "r²SCAN", "starting_structure": "a calculated one from the Materials Project"}, "ground_state": {"method": "r²SCAN", "program": "dft", "energy_above_hull_meV_per_atom": 61, "magnetic_order": "none"}, "notes_on_the_results": {"notes": ["Without the coupling, neither edge is a threefold level that lies clear of the other bands, so no split-off energy is given.", "Spins at the valence edge: the band's two branches lie 30 meV apart. The edge lies 0.197 Å⁻¹ from X, where time reversal makes them meet, and 9.3 meV higher than the band there. Near X they part by 2αk, with a linear coefficient α of 0.07 eV Å along [0 1 0], under 0.05 along [1 0 0], and next to nothing at right angles to both. The spins circle round the point at right angles to k, in Rashba's pattern. Their component along any one axis makes up at most 79% of their squared length, with each direction of k weighted by its splitting squared. The points that are equivalent to it, or nearly, have other axes, and over them all the share is 50%. Rashba's pattern makes up 90% of the spins' squared length, with the same weights.", "Spins at the conduction edge: the band's two branches lie within 1 meV of each other. Near Γ they have no splitting that is linear in k, or one with a coefficient under 0.05 eV Å. The fit gives about 0.025, which is too small to be resolved here.", "The remaining notes are on the crystal's structure and ground state.", "Learned potentials relaxed some other structures of this formula and put them higher, and DFT didn't calculate them, so one may still be lower."]}, "run_times": {"this_property": ["r²SCAN+SOC single point with band energies (11 atoms, 50 k-points, with a search for the band edges over many further k-points): 48 s on 16 vCPUs (Intel Xeon)."]}}